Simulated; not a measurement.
{"formula": "ZrTe5", "space_group": "Cmcm", "property": "surface energy and work function", "of": {"face": "(0 1 0)", "termination": "2 Te, with Te at 1.47 Å beneath it as cut"}, "method": {"name": "r²SCAN+rVV10 on a slab", "program": "dft", "known_error": "In our r²SCAN tests, work functions were 0.2 eV too low on average and up to 0.7 (37 faces of 16 crystals), and five elements' mean surface energies within 21% of measurement; compounds' are untested."}, "notes": ["The surface stress is rough: in our test on one face of a metal, it went from 0.8 to 1.9 N/m with the mesh and the thickness.", "Layers, chains or molecules can stay where the learned potential left them, with forces under the limit, so the outer atoms' moves are unsure.", "The cut breaks no bond between nearest neighbours.", "The slab is bare and stoichiometric. A learned potential (PET-OMat) chose its cut and starting positions, from which r²SCAN+rVV10 relaxed it. A reconstruction may have been missed, and no other thickness was tried.", "The values leave out spin–orbit coupling."], "caution": "The crystal's structure or ground state is in some doubt; see the notes after the results.", "structure": {"cell": {"a": 4.022, "b": 14.792, "c": 13.675}, "sites": [["Zr", "4c", 0, 0.1821, 0.25], ["Te", "4c", 0, 0.8324, 0.25], ["Te", "8f", 0, 0.2888, 0.0656], ["Te", "8f", 0, 0.4319, 0.6493]], "relaxed_in": "r²SCAN+rVV10", "starting_structure": "a calculated one from the Materials Project", "slab": {"atoms": 24, "thickness_A": 14.8, "surface_cell": {"a": 4.02, "b": 13.68, "gamma": 90.0}}}, "values": {"surface_energy_J_per_m2": 0.14, "cleavage_energy_meV_per_A2": 17.3, "work_function_eV": 4.44, "tensile_surface_stress_averaged_over_directions_N_per_m": -0.1, "outer_atoms_move_out_from_slab_middle_A": {"Te": 0.0}}, "ground_state": {"method": "r²SCAN+rVV10", "program": "dft", "energy_above_hull_meV_per_atom": 0, "magnetic_order": "none"}, "notes_on_the_results": {"notes": ["The remaining notes are on the crystal's structure and ground state.", "The ground state's bands, in r²SCAN+rVV10, touch or overlap only slightly, and that functional can close a real gap."]}, "run_times": {"this_property": ["The learned potential PET-OMat, first guess at the structure, which DFT may not use (12 atoms): 9 s on 4 vCPUs (Intel Xeon).", "The learned potential PET-OMat, screening and relaxations of candidate slabs, 3 runs (at most 128 atoms): from 96 s (1 face) to 3.8 min (13 faces) on 16 vCPUs, summing to 7.0 min.", "r²SCAN+rVV10 relaxation in a fixed cell, 3 runs (cell with vacuum): from 1.8 min (24 atoms, 27 k-points, 3 steps) to 41 min (48 atoms, 18 k-points, 10 steps) on 16 vCPUs (AMD EPYC), summing to 67 min.", "r²SCAN+rVV10 single point, 6 runs: from 51 s (24 atoms, 56 k-points, cell with vacuum) to 11 min (48 atoms, 28 k-points, cell with vacuum) on 16 vCPUs (AMD EPYC), summing to 22 min.", "r²SCAN+rVV10 single point with band energies (48 atoms, 28 k-points, bands at 15 k-points, cell with vacuum): 14 min on 16 vCPUs (AMD EPYC).", "Together these used 29 vCPU-hours.", "These runs were for 3 cuts of its faces together."]}}